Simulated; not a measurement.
{"formula": "HfPdGa", "space_group": "P-62c", "property": "phonon-limited electrical resistivity", "method": {"name": "Harmonic phonons and their coupling to the electrons by linear response in r²SCAN, without spin–orbit coupling, and then the Boltzmann equation, whose result our own script scales to the converged plasma energy", "program": "dft", "known_error": "In our tests it gave 0.35 to 1.6 times the measured resistivities of 37 compounds, and typically 0.85 times."}, "notes": ["The mesh of phonons stands for a supercell 14 Å wide. The electrons' smearing of 0.4 eV, with which the phonons were calculated, can hide a weak charge-density wave. For the sums over the Fermi surface, the phonons and their coupling were interpolated onto a much denser mesh.", "The resistivity that is given without an axis is the inverse of the conductivity's mean over directions, the mean free path is a mean too, and the plasma energy a root mean square.", "In our tests on 20 superconductors, λ in r²SCAN was typically 1.5 times the value inferred from experiment."], "caution": "Some of these results are doubtful; see the notes after them.", "structure": {"cell": {"a": 7.152, "c": 6.922}, "sites": [["Hf", "6h", 0.0216, 0.409, 0.25], ["Pd", "2b", 0, 0, 0.25], ["Pd", "4f", "1/3", "2/3", 0.5318], ["Ga", "6g", 0.7314, 0, 0]], "relaxed_in": "r²SCAN", "starting_structure": "a measured one from the Crystallography Open Database"}, "values": {"resistivity_300K_microohm_cm": 220, "resistivity_by_axis_300K_microohm_cm": {"a": 640, "c": 94}, "resistivity_rise_300K_percent_per_K": 0.34, "resistivity_77K_microohm_cm": 46, "resistivity_of_8nm_wire_along_best_of_three_axes_300K_microohm_cm": 100, "current_weighted_mean_free_path_300K_nm": 1.9, "drude_lifetime_300K_fs": 6.5, "electronic_thermal_conductivity_by_wiedemann_franz_300K_W_per_m_K": 3.4, "plasma_energy_eV": 1.9, "plasma_energy_by_axis_eV": {"a": 0.97, "c": 2.9}, "root_mean_square_fermi_speed_1e6_m_per_s": 0.25, "states_of_both_spins_at_fermi_level_per_eV_per_atom": 0.35, "electron_phonon_coupling_lambda": 0.56, "transport_electron_phonon_coupling": 0.68, "phonon_energy_below_which_half_of_the_transport_coupling_lies_meV": 8.9, "phonon_energy_below_which_half_of_the_resistivity_at_77K_lies_meV": 6.2}, "ground_state": {"method": "r²SCAN", "program": "dft", "energy_above_hull_meV_per_atom": 5, "magnetic_order": "none"}, "notes_on_the_results": {"notes": ["In μΩ cm, the resistivity is 1207 times the transport coupling, λ_tr, over the square of the plasma energy in eV, times 0.98 for how fully 300 K excites the phonons, and times 0.94 for the rest: the current favours the states that scatter least, and the bands change within kT of the Fermi level. The rise with temperature and the value at 77 K are by Ziman's formula, which at 77 K lay 10 to 80% above the full Boltzmann equation in our tests.", "The mean free path is so short that a real crystal's resistivity would begin to saturate, below the value given. The wire is a square one along c, the best of three directions at right angles, whose walls scatter every electron diffusely. Wires in other directions may differ: in our two tests on cubic metals, they gave up to 7% more in NiAl, and about twice as much in ReO₃.", "The mean free path isn't scaled to the converged plasma energy, and its convergence with the mesh for the Fermi surface wasn't checked. With an eighth of the points on the mesh for the Fermi surface, the resistivity comes out 12% lower, and changes by up to 13% along single directions, and the wire's differs by 12%. That is usually mostly the coarser mesh's own error, and no error bar. The full mesh's density of states is within 3% of the converged one. The phonons' own mesh wasn't refined.", "The remaining notes are on the crystal's structure and ground state.", "The crystal lies 5 meV per atom above another structure of this formula, one built by analogy with a form of HfPdGe, in space group P2_1/m."]}, "run_times": {"this_property": ["r²SCAN single point, 2 runs (18 atoms): 27 s (4×4×4 k-mesh) and 79 s (7×7×7 k-mesh) on 4 vCPUs (Intel Xeon).", "r²SCAN relaxation (18 atoms, 162 k-points, 2 steps): 28 s on 16 vCPUs (Intel Xeon).", "r²SCAN DFPT electron–phonon coupling with its ground state, Boltzmann resistivity and Eliashberg equations (18 atoms, 4×4×4 k-mesh, 2×2×2 q-mesh, 12×12×12 fine k- and q-mesh): 31 min on 60 vCPUs (Intel Xeon).", "Together these used 31 vCPU-hours."]}}